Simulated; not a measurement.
{"formula": "C12H26Cl2N6O12Pd", "space_group": "P-1", "property": "spin–orbit splittings at the band edges", "method": {"name": "r²SCAN with spin–orbit coupling", "program": "dft", "known_error": "In our tests on 11 semiconductors with no atom heavier than tellurium, r²SCAN's split-off energies were typically 5% under the measured ones (in Carrier and Wei, arXiv:cond-mat/0403409), while its gaps are usually too narrow, and its spin splittings have had only one test against measurement (Sakano et al., arXiv:1205.3005)."}, "notes": ["The bands, and so the gap, were made self-consistent with spin–orbit coupling, with no atom moved.", "The crystal has an inversion, which with time reversal keeps every level twofold, so no band's spins are split.", "Coordinates of k are in the reciprocal axes of the conventional cell.", "The remaining notes are on the crystal's structure and ground state.", "In a crystal of molecules, the gap in r²SCAN+rVV10 was typically 35 to 45% narrower than by G₀W₀ in our tests."], "structure": {"cell": {"a": 8.021, "b": 8.288, "c": 9.151, "alpha": 66.85, "beta": 68.17, "gamma": 69.98}, "sites": [["N", "2i", 0.024, 0.7304, 0.1267], ["N", "2i", 0.2807, 0.9322, 0.9117], ["N", "2i", 0.3583, 0.3005, 0.794], ["H", "2i", 0.0058, 0.3225, 0.9428], ["H", "2i", 0.0587, 0.261, 0.6305], ["H", "2i", 0.0747, 0.4601, 0.6502], ["H", "2i", 0.2513, 0.5065, 0.1561], ["H", "2i", 0.2503, 0.6927, 0.2087], ["H", "2i", 0.2995, 0.7017, 0.8578], ["H", "2i", 0.3159, 0.986, 0.6611], ["H", "2i", 0.3292, 0.9628, 0.9841], ["H", "2i", 0.3757, 0.4556, 0.4753], ["H", "2i", 0.3784, 0.2654, 0.4303], ["H", "2i", 0.4813, 0.6845, 0.9349], ["H", "2i", 0.4393, 0.7382, 0.5013], ["H", "2i", 0.5115, 0.9864, 0.7101], ["Pd", "1a", 0, 0, 0], ["C", "2i", 0.0965, 0.3134, 0.7033], ["C", "2i", 0.2225, 0.6533, 0.1207], ["C", "2i", 0.302, 0.232, 0.689], ["C", "2i", 0.3332, 0.7334, 0.947], ["C", "2i", 0.3607, 0.0269, 0.7378], ["C", "2i", 0.4126, 0.3088, 0.5115], ["O", "2i", 0.0812, 0.3274, 0.117], ["O", "2i", 0.1053, 0.8488, 0.6478], ["O", "2i", 0.1428, 0.226, 0.3749], ["O", "2i", 0.2037, 0.0162, 0.235], ["O", "2i", 0.3179, 0.4626, 0.7696], ["O", "2i", 0.4437, 0.1901, 0.8919], ["Cl", "2i", 0.0794, 0.1785, 0.2712]], "relaxed_in": "r²SCAN+rVV10", "starting_structure": "a measured one from the Crystallography Open Database"}, "values": {"r²SCAN_gap_without_the_coupling_eV": 2.44, "r²SCAN_gap_with_the_coupling_eV": 2.41, "valence_top_at": "near k = (0.33, −0.42, 0)", "conduction_bottom_at": "zone-boundary point k = (0.5, 0, 0)", "valence_spin_splitting_meV": 0, "valence_spin_splitting_coefficient_α_eV_Å": 0, "conduction_spin_splitting_meV": 0, "conduction_spin_splitting_coefficient_α_eV_Å": 0}, "ground_state": {"method": "r²SCAN+rVV10", "program": "dft", "energy_above_hull_meV_per_atom": 561, "magnetic_order": "none"}, "notes_on_the_results": {"notes": ["Without the coupling, neither edge is a threefold level that lies clear of the other bands, so no split-off energy is given.", "The remaining notes are on the crystal's structure and ground state.", "Its volume ends 7% smaller than in the measured structure from which it began. The calculation leaves out thermal and zero-point expansion."]}, "run_times": {"this_property": ["r²SCAN single point, 2 runs (59 atoms): 10 s (3×3×3 k-mesh) and 16 s (80 k-points) on 16 vCPUs (AMD EPYC).", "r²SCAN single point with band energies, 2 runs (59 atoms, 3×3×3 k-mesh): 18 s (bands at 39 k-points) and 22 s (bands at 108 k-points) on 16 vCPUs (AMD EPYC).", "r²SCAN+SOC single point with band energies (59 atoms, 3×3×3 k-mesh, with a search for the band edges over many further k-points): 21 s on 16 vCPUs (AMD EPYC).", "Together these used 23 vCPU-minutes."]}}